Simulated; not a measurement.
{"formula": "Sc5In", "space_group": "Amm2", "property": "Bader charges", "method": {"name": "r²SCAN, with Bader's analysis of the density", "program": "our DFT code", "known_error": "In our tests on over 100 crystals, our DFT code's and VASP's mean charges of an element differed by 0.01 e in the median, and by about 0.3 e at most, in perchlorates, where our DFT code's match a calculation with all the electrons."}, "notes": ["A Bader charge is not an oxidation state: in a salt it's usually smaller, and in an alloy it also counts how the atoms share the space.", "Our own script averages the atoms' charges, and gives any maximum of the density on a bond between two like atoms of a non-metal or metalloid to those atoms.", "Electrons between the atoms, as in an electride, count as an atom's unless the density has a maximum there."], "caution": "Some of these results are doubtful; see the notes after them.", "values": {"mean_charges_e": {"Sc": null, "In": -1.98}, "mean_basin_volumes_Å3": {"Sc": 20.1, "In": 38.2}, "electrons_outside_the_atoms_per_formula_unit": null}, "structure": {"cell": {"a": 5.108, "b": 3.359, "c": 16.843}, "sites": [["Sc", "2a", 0, 0, 0], ["Sc", "2a", 0, 0, 0.3214], ["Sc", "2a", 0, 0, 0.6597], ["Sc", "2b", 0.5, 0, 0.2095], ["Sc", "2b", 0.5, 0, 0.8766], ["In", "2b", 0.5, 0, 0.547]], "relaxed_in": "r²SCAN", "starting_structure": "a calculated one from the Alexandria database"}, "ground_state": {"method": "r²SCAN", "program": "our DFT code", "energy_above_hull_meV_per_atom": 90, "magnetic_order": "antiferromagnetic", "kind_of_order_is_decided_in_this_method": false}, "notes_on_the_results": {"notes": ["The density has maxima away from the nuclei, whose 0.76 electrons per formula unit belong to no atom.", "Some are so faint that a small change of the density could remove them. Sc has +0.55 e with them and about +0.40 without, so its charge is not settled.", "The basins leave out 4% of the cell, where the density is under 0.001 electrons per bohr³ or belongs to no atom.", "The remaining notes are on the crystal's structure and ground state.", "Another structure of this formula, one from Alexandria in space group Cmmm, lies 40 meV per atom below the crystal.", "The magnetic order is undecided, since the lowest states are too close to rank with confidence. DFT often gives a metal weak moments that the real one lacks, so this one's may not be real."]}, "run_times": {"this_property": ["Our DFT code, r²SCAN single point with Bader charges (12 atoms, 432 k-points, spin-polarised): 90 s on 16 vCPUs (AMD EPYC)."]}}